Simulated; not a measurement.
{"series": "surface segregation, as the dopant changes (crystal: Si; face: (001)-2×1; cover: Br)", "what_changes": "the dopant", "about": "These values are gathered from the members' own records, and the series may have further members that aren't given here. A pair of members is compared in the methods that have both. The methods disagree on it if two put it in opposite orders, each by more than any stated margin, and it's otherwise too close to tell if one is within that margin. Signs are counted likewise. A percentage is null where the mean size is within the margin. Agreement between methods doesn't show that they're right.", "quantities": [{"quantity": "the segregation energy from a deep layer to the lowest site in the outermost layer of the atoms that it replaces, with any cover left in place, in eV", "methods_and_checks": ["Plane-wave PAW DFT on slabs in the DFT code, with no zero-point terms. The structures were relaxed with r²SCAN+rVV10, and any other method is a single point on those. This sort of step missed our check against measurements. Against 6 measured segregation enthalpies on Si(001) and Ge(001), r²SCAN+rVV10 was off by 0.29 eV on average (53% of their mean size), and too low in 4. On the same structures the error was 0.30 eV (53%) in HSE06-D3(BJ), 0.26 eV (47%) in rev-vdW-DF2, 0.28 eV (51%) in RPBE. Of 9 differences over 0.3 eV between those cases, r²SCAN+rVV10 had the right sign in 8, and was off by 0.39 eV (72%) on average. The references are all one laboratory's, from growth that may not have reached equilibrium, and no compound was checked. RPBE has no dispersion term, so can put a state that dispersion binds, as it does a large adsorbed molecule, far too high. The methods' agreement is therefore also counted without it. "], "members": [{"member": "Al", "note": "The program warned of one of its states in HSE06-D3(BJ).", "r²SCAN+rVV10": -0.76, "HSE06-D3(BJ)": -0.74, "rev-vdW-DF2": -0.72, "RPBE": -0.76}, {"member": "As", "note": "On a finer k-mesh, r²SCAN+rVV10 gives 0.61 eV. The program warned of one of its states in HSE06-D3(BJ).", "r²SCAN+rVV10": 0.53, "HSE06-D3(BJ)": 0.52, "rev-vdW-DF2": 0.45, "RPBE": 0.38}, {"member": "Bi", "note": "On a finer k-mesh, r²SCAN+rVV10 gives -0.49 eV. The program warned of one of its states in HSE06-D3(BJ).", "r²SCAN+rVV10": -0.54, "HSE06-D3(BJ)": -0.41, "rev-vdW-DF2": -0.6, "RPBE": -0.68}, {"member": "C", "r²SCAN+rVV10": 0.62, "HSE06-D3(BJ)": 0.61, "rev-vdW-DF2": 0.57, "RPBE": 0.57, "ωB97M-V": 0.69}, {"member": "Ga", "note": "The program warned of one of its states in HSE06-D3(BJ).", "r²SCAN+rVV10": -0.21, "HSE06-D3(BJ)": -0.24, "rev-vdW-DF2": -0.24, "RPBE": -0.32}, {"member": "Ge", "r²SCAN+rVV10": 0.2, "HSE06-D3(BJ)": 0.19, "rev-vdW-DF2": 0.16, "RPBE": 0.15, "ωB97M-V": 0.25}, {"member": "In", "note": "The program warned of one of its states in HSE06-D3(BJ).", "r²SCAN+rVV10": -0.72, "HSE06-D3(BJ)": -0.65, "rev-vdW-DF2": -0.72, "RPBE": -0.79}, {"member": "N", "note": "Other bonds changed too, so its value isn't this step's."}, {"member": "P", "note": "The program warned of one of its states in HSE06-D3(BJ).", "r²SCAN+rVV10": 0.53, "HSE06-D3(BJ)": 0.49, "rev-vdW-DF2": 0.53, "RPBE": 0.68}, {"member": "Pb", "r²SCAN+rVV10": -0.29, "HSE06-D3(BJ)": -0.18, "rev-vdW-DF2": -0.35, "RPBE": -0.38, "ωB97M-V": -0.11}, {"member": "S", "note": "Other bonds changed too, so its value isn't this step's."}, {"member": "Sb", "note": "On a finer k-mesh, r²SCAN+rVV10 gives 0.04 eV. The program warned of one of its states in HSE06-D3(BJ).", "r²SCAN+rVV10": -0.03, "HSE06-D3(BJ)": 0.04, "rev-vdW-DF2": -0.09, "RPBE": -0.15}, {"member": "Sn", "r²SCAN+rVV10": -0.26, "HSE06-D3(BJ)": -0.21, "rev-vdW-DF2": -0.28, "RPBE": -0.3, "ωB97M-V": -0.17}, {"member": "Te", "note": "Its own record lists a doubt. The program warned of one of its states in HSE06-D3(BJ).", "r²SCAN+rVV10": -1.1, "HSE06-D3(BJ)": -1.03, "rev-vdW-DF2": -1.1, "RPBE": -1.17}], "agreement": {"margin": 0.03, "all methods but RPBE": {"on_each_member's_sign": {"agree": 11, "disagree": 1}, "on_each_pair's_order": {"agree": 61, "disagree": 2, "too_close_to_tell": 3}}, "all methods": {"on_each_member's_sign": {"agree": 11, "disagree": 1}, "on_each_pair's_order": {"agree": 60, "disagree": 3, "too_close_to_tell": 3}}, "HSE06-D3(BJ) against r²SCAN+rVV10": {"on_each_member's_sign": {"agree": 11, "disagree": 0, "too_close_to_tell": 1}, "on_each_pair's_order": {"agree": 62, "disagree": 1, "too_close_to_tell": 3}, "mean_difference": 0.035, "mean_absolute_difference_as_percent_of_the_mean_size": 10.7, "mean_absolute_difference_in_changes_between_members_as_percent_of_their_mean_size": 10.0}, "rev-vdW-DF2 against r²SCAN+rVV10": {"on_each_member's_sign": {"agree": 11, "disagree": 0, "too_close_to_tell": 1}, "on_each_pair's_order": {"agree": 63, "disagree": 0, "too_close_to_tell": 3}, "mean_difference": -0.03, "mean_absolute_difference_as_percent_of_the_mean_size": 7.6, "mean_absolute_difference_in_changes_between_members_as_percent_of_their_mean_size": 6.1}, "ωB97M-V against r²SCAN+rVV10": {"on_each_member's_sign": {"agree": 4, "disagree": 0}, "on_each_pair's_order": {"agree": 5, "disagree": 0, "too_close_to_tell": 1}, "mean_difference": 0.0975, "mean_absolute_difference_as_percent_of_the_mean_size": 28.5, "mean_absolute_difference_in_changes_between_members_as_percent_of_their_mean_size": 12.9}, "RPBE against r²SCAN+rVV10": {"on_each_member's_sign": {"agree": 11, "disagree": 0, "too_close_to_tell": 1}, "on_each_pair's_order": {"agree": 61, "disagree": 1, "too_close_to_tell": 4}, "mean_difference": -0.0617, "mean_absolute_difference_as_percent_of_the_mean_size": 18.0, "mean_absolute_difference_in_changes_between_members_as_percent_of_their_mean_size": 12.6}}}, {"quantity": "the segregation energy from a deep layer to the lowest site in the second outermost layer of the atoms that it replaces, with any cover left in place, in eV", "methods_and_checks": ["Plane-wave PAW DFT on slabs in the DFT code, with no zero-point terms. The structures were relaxed with r²SCAN+rVV10, and any other method is a single point on those. This sort of step missed our check against measurements. Against 6 measured segregation enthalpies on Si(001) and Ge(001), r²SCAN+rVV10 was off by 0.29 eV on average (53% of their mean size), and too low in 4. On the same structures the error was 0.30 eV (53%) in HSE06-D3(BJ), 0.26 eV (47%) in rev-vdW-DF2, 0.28 eV (51%) in RPBE. Of 9 differences over 0.3 eV between those cases, r²SCAN+rVV10 had the right sign in 8, and was off by 0.39 eV (72%) on average. The references are all one laboratory's, from growth that may not have reached equilibrium, and no compound was checked. RPBE has no dispersion term, so can put a state that dispersion binds, as it does a large adsorbed molecule, far too high. The methods' agreement is therefore also counted without it. "], "members": [{"member": "Al", "note": "The program warned of one of its states in HSE06-D3(BJ).", "r²SCAN+rVV10": -0.02, "HSE06-D3(BJ)": -0.04, "rev-vdW-DF2": -0.04, "RPBE": -0.08}, {"member": "As", "note": "On a finer k-mesh, r²SCAN+rVV10 gives -0.1 eV. The program warned of one of its states in HSE06-D3(BJ).", "r²SCAN+rVV10": -0.06, "HSE06-D3(BJ)": -0.07, "rev-vdW-DF2": -0.05, "RPBE": -0.02}, {"member": "Bi", "note": "On a finer k-mesh, r²SCAN+rVV10 gives -0.24 eV. The program warned of one of its states in HSE06-D3(BJ).", "r²SCAN+rVV10": -0.26, "HSE06-D3(BJ)": -0.22, "rev-vdW-DF2": -0.25, "RPBE": -0.2}, {"member": "C", "r²SCAN+rVV10": -0.47, "HSE06-D3(BJ)": -0.47, "rev-vdW-DF2": -0.44, "RPBE": -0.43, "ωB97M-V": -0.48}, {"member": "Ga", "note": "The program warned of one of its states in HSE06-D3(BJ).", "r²SCAN+rVV10": 0.0, "HSE06-D3(BJ)": -0.01, "rev-vdW-DF2": -0.04, "RPBE": -0.09}, {"member": "Ge", "r²SCAN+rVV10": -0.03, "HSE06-D3(BJ)": -0.03, "rev-vdW-DF2": -0.03, "RPBE": -0.02, "ωB97M-V": -0.03}, {"member": "In", "note": "The program warned of one of its states in HSE06-D3(BJ).", "r²SCAN+rVV10": -0.18, "HSE06-D3(BJ)": -0.16, "rev-vdW-DF2": -0.22, "RPBE": -0.22}, {"member": "N", "note": "Its own record lists a doubt.", "r²SCAN+rVV10": -0.77, "HSE06-D3(BJ)": -0.81, "rev-vdW-DF2": -0.67, "RPBE": -0.68}, {"member": "P", "note": "The program warned of one of its states in HSE06-D3(BJ).", "r²SCAN+rVV10": -0.08, "HSE06-D3(BJ)": -0.14, "rev-vdW-DF2": -0.05, "RPBE": 0.0}, {"member": "Pb", "r²SCAN+rVV10": -0.2, "HSE06-D3(BJ)": -0.16, "rev-vdW-DF2": -0.22, "RPBE": -0.18, "ωB97M-V": -0.16}, {"member": "S", "note": "Its own record lists a doubt. The program warned of one of its states in HSE06-D3(BJ).", "r²SCAN+rVV10": -0.26, "HSE06-D3(BJ)": -0.4, "rev-vdW-DF2": -0.18, "RPBE": -0.19}, {"member": "Sb", "note": "On a finer k-mesh, r²SCAN+rVV10 gives -0.1 eV. The program warned of one of its states in HSE06-D3(BJ).", "r²SCAN+rVV10": -0.07, "HSE06-D3(BJ)": -0.04, "rev-vdW-DF2": -0.07, "RPBE": -0.03}, {"member": "Sn", "r²SCAN+rVV10": -0.1, "HSE06-D3(BJ)": -0.08, "rev-vdW-DF2": -0.11, "RPBE": -0.09, "ωB97M-V": -0.09}, {"member": "Te", "note": "Its own record lists a doubt. The program warned of one of its states in HSE06-D3(BJ).", "r²SCAN+rVV10": -0.47, "HSE06-D3(BJ)": -0.45, "rev-vdW-DF2": -0.4, "RPBE": -0.36}], "agreement": {"margin": 0.03, "all methods but RPBE": {"on_each_member's_sign": {"agree": 11, "disagree": 0, "too_close_to_tell": 3}, "on_each_pair's_order": {"agree": 64, "disagree": 4, "too_close_to_tell": 23}}, "all methods": {"on_each_member's_sign": {"agree": 8, "disagree": 0, "too_close_to_tell": 6}, "on_each_pair's_order": {"agree": 62, "disagree": 10, "too_close_to_tell": 19}}, "HSE06-D3(BJ) against r²SCAN+rVV10": {"on_each_member's_sign": {"agree": 11, "disagree": 0, "too_close_to_tell": 3}, "on_each_pair's_order": {"agree": 72, "disagree": 0, "too_close_to_tell": 19}, "mean_difference": -0.00786, "mean_absolute_difference_as_percent_of_the_mean_size": 15.2, "mean_absolute_difference_in_changes_between_members_as_percent_of_their_mean_size": 21.1}, "rev-vdW-DF2 against r²SCAN+rVV10": {"on_each_member's_sign": {"agree": 11, "disagree": 0, "too_close_to_tell": 3}, "on_each_pair's_order": {"agree": 68, "disagree": 2, "too_close_to_tell": 21}, "mean_difference": 0.0143, "mean_absolute_difference_as_percent_of_the_mean_size": 15.5, "mean_absolute_difference_in_changes_between_members_as_percent_of_their_mean_size": 20.9}, "ωB97M-V against r²SCAN+rVV10": {"on_each_member's_sign": {"agree": 3, "disagree": 0, "too_close_to_tell": 1}, "on_each_pair's_order": {"agree": 6, "disagree": 0}, "mean_difference": 0.01, "mean_absolute_difference_as_percent_of_the_mean_size": 7.5, "mean_absolute_difference_in_changes_between_members_as_percent_of_their_mean_size": 11.3}, "RPBE against r²SCAN+rVV10": {"on_each_member's_sign": {"agree": 8, "disagree": 0, "too_close_to_tell": 6}, "on_each_pair's_order": {"agree": 65, "disagree": 6, "too_close_to_tell": 20}, "mean_difference": 0.0271, "mean_absolute_difference_as_percent_of_the_mean_size": 25.6, "mean_absolute_difference_in_changes_between_members_as_percent_of_their_mean_size": 27.9}}}, {"quantity": "the segregation energy from a deep layer to a bare top site, whose covering atom goes to the gas as half a molecule, in eV", "methods_and_checks": ["Plane-wave PAW DFT on slabs in the DFT code, with no zero-point terms. The structures were relaxed with r²SCAN+rVV10, and any other method is a single point on those. This sort of step missed our check against measurements. Against 6 measured segregation enthalpies on Si(001) and Ge(001), r²SCAN+rVV10 was off by 0.29 eV on average (53% of their mean size), and too low in 4. On the same structures the error was 0.30 eV (53%) in HSE06-D3(BJ), 0.26 eV (47%) in rev-vdW-DF2, 0.28 eV (51%) in RPBE. Of 9 differences over 0.3 eV between those cases, r²SCAN+rVV10 had the right sign in 8, and was off by 0.39 eV (72%) on average. The references are all one laboratory's, from growth that may not have reached equilibrium, and no compound was checked. RPBE has no dispersion term, so can put a state that dispersion binds, as it does a large adsorbed molecule, far too high. The methods' agreement is therefore also counted without it. "], "members": [{"member": "Al", "note": "The program warned of one of its states in HSE06-D3(BJ).", "r²SCAN+rVV10": 1.09, "HSE06-D3(BJ)": 0.95, "rev-vdW-DF2": 1.02, "RPBE": 0.59}, {"member": "As", "note": "On a finer k-mesh, r²SCAN+rVV10 gives 0.5 eV. The program warned of one of its states in HSE06-D3(BJ).", "r²SCAN+rVV10": 0.42, "HSE06-D3(BJ)": 0.42, "rev-vdW-DF2": 0.31, "RPBE": -0.14}, {"member": "Bi", "note": "On a finer k-mesh, r²SCAN+rVV10 gives -0.48 eV. The program warned of one of its states in HSE06-D3(BJ).", "r²SCAN+rVV10": -0.53, "HSE06-D3(BJ)": -0.47, "rev-vdW-DF2": -0.64, "RPBE": -1.02}, {"member": "Ga", "note": "The program warned of one of its states in HSE06-D3(BJ).", "r²SCAN+rVV10": 1.14, "HSE06-D3(BJ)": 0.96, "rev-vdW-DF2": 1.02, "RPBE": 0.49}, {"member": "In", "r²SCAN+rVV10": 0.68, "HSE06-D3(BJ)": 0.59, "rev-vdW-DF2": 0.57, "RPBE": 0.14}, {"member": "N", "note": "Its own record lists a doubt.", "r²SCAN+rVV10": -0.21, "HSE06-D3(BJ)": -0.12, "rev-vdW-DF2": -0.29, "RPBE": -0.88}, {"member": "P", "note": "The program warned of one of its states in HSE06-D3(BJ).", "r²SCAN+rVV10": 0.64, "HSE06-D3(BJ)": 0.61, "rev-vdW-DF2": 0.57, "RPBE": 0.08}, {"member": "S", "note": "Its own record lists a doubt. The program warned of one of its states in HSE06-D3(BJ).", "r²SCAN+rVV10": -0.03, "HSE06-D3(BJ)": -0.11, "rev-vdW-DF2": 0.03, "RPBE": -0.5}, {"member": "Sb", "note": "On a finer k-mesh, r²SCAN+rVV10 gives 0.1 eV. The program warned of one of its states in HSE06-D3(BJ).", "r²SCAN+rVV10": 0.03, "HSE06-D3(BJ)": 0.08, "rev-vdW-DF2": -0.09, "RPBE": -0.46}, {"member": "Te", "note": "Its own record lists a doubt. The program warned of one of its states in HSE06-D3(BJ).", "r²SCAN+rVV10": -0.41, "HSE06-D3(BJ)": -0.35, "rev-vdW-DF2": -0.42, "RPBE": -0.83}], "agreement": {"margin": 0.03, "all methods but RPBE": {"on_each_member's_sign": {"agree": 8, "disagree": 1, "too_close_to_tell": 1}, "on_each_pair's_order": {"agree": 41, "disagree": 1, "too_close_to_tell": 3}}, "all methods": {"on_each_member's_sign": {"agree": 7, "disagree": 2, "too_close_to_tell": 1}, "on_each_pair's_order": {"agree": 40, "disagree": 3, "too_close_to_tell": 2}}, "HSE06-D3(BJ) against r²SCAN+rVV10": {"on_each_member's_sign": {"agree": 8, "disagree": 0, "too_close_to_tell": 2}, "on_each_pair's_order": {"agree": 42, "disagree": 0, "too_close_to_tell": 3}, "mean_difference": -0.026, "mean_absolute_difference_as_percent_of_the_mean_size": 15.1, "mean_absolute_difference_in_changes_between_members_as_percent_of_their_mean_size": 15.4}, "rev-vdW-DF2 against r²SCAN+rVV10": {"on_each_member's_sign": {"agree": 8, "disagree": 0, "too_close_to_tell": 2}, "on_each_pair's_order": {"agree": 42, "disagree": 1, "too_close_to_tell": 2}, "mean_difference": -0.074, "mean_absolute_difference_as_percent_of_the_mean_size": 16.6, "mean_absolute_difference_in_changes_between_members_as_percent_of_their_mean_size": 8.5}, "RPBE against r²SCAN+rVV10": {"on_each_member's_sign": {"agree": 7, "disagree": 1, "too_close_to_tell": 2}, "on_each_pair's_order": {"agree": 43, "disagree": 2}, "mean_difference": -0.535, "mean_absolute_difference_as_percent_of_the_mean_size": 103.3, "mean_absolute_difference_in_changes_between_members_as_percent_of_their_mean_size": 12.7}}}]}